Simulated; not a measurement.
{"formula": "TlCrOsO6", "space_group": "P312", "property": "plasma frequency and Fermi velocity", "method": {"name": "r²SCAN", "program": "The DFT code and BoltzTraP2 26.3.1", "known_error": "In our tests on 28 metals, its plasma frequencies missed the measured ones by 13% in the median and were mostly too high, most of all in the magnets Fe and FeSn, at 1.7 and 2.6 times the measured."}, "notes": ["BoltzTraP2 interpolated the bands from 709 irreducible k-points. The sums over the Fermi surface are at 300 K, without spin–orbit coupling, averaged over magnetic domains. The plasma frequency is Drude's, unscreened. All electrons are taken to have one mean free path λ, which isn't calculated. Correlations that make electrons heavier are left out.", "These are the figures of the magnetic order that is given, and can change much with that order.", "The remaining notes are on the crystal's structure and ground state.", "A non-collinear magnetic order, of which none was calculated, may be lower.", "Without a U, r²SCAN can turn an insulating oxide or halide with moments into a metal.", "The magnetic orders were compared without spin–orbit coupling, which is strong on Os, and can change which is lowest.", "r²SCAN can give a metal moments that are too large, or that the real one lacks, and can choose the wrong order."], "caution": "The crystal's structure or ground state is in some doubt; see the notes after the results.", "values": {"plasma_frequency_eV": 0.98, "rms_fermi_velocity_1e5_m_per_s": 1.15, "resistivity_times_mean_free_path_1e-16_ohm_m2": 67.1, "lowest_plasma_frequency_eV": 0.96, "highest_plasma_frequency_eV": 1.0, "resistivity_times_mean_free_path_along_best_axis_1e-16_ohm_m2": 65.7, "resistivity_times_mean_free_path_along_worst_axis_1e-16_ohm_m2": 70.1}, "structure": {"cell": {"a": 5.109, "c": 4.747}, "sites": [["Tl", "1a", 0, 0, 0], ["Cr", "1d", "1/3", "2/3", 0.5], ["Os", "1f", "2/3", "1/3", 0.5], ["O", "6l", 0.3723, 0.0028, 0.7212]], "relaxed_in": "r²SCAN", "starting_structure": "a calculated one from the Alexandria database"}, "ground_state": {"method": "r²SCAN", "program": "dft", "energy_above_hull_meV_per_atom": 94, "magnetic_order": "antiferromagnetic"}, "notes_on_the_results": {"notes": ["The plasma frequency is 0.96 eV in the ab plane and 1.00 along c, with a root mean square of 0.98. On their own k-mesh, these sums have 0.33 states per eV and atom at the Fermi level.", "The resistivity times λ is 65.7 × 10⁻¹⁶ Ω m² in the ab plane and 70.1 along c, with a harmonic mean of 67.1.", "The remaining notes are on the crystal's structure and ground state.", "In its magnetic order, a distortion strains the crystal by up to 0.5% and shifts atoms by up to 0.01 Å, which is averaged out in the structure that is given."]}, "run_times": {"this_property": ["r²SCAN single point with band energies, 5 runs (18 atoms, 500 k-points, spin-polarised): from 71 s (bands at 280 k-points) to 2.7 min (bands at 320 k-points) on 16 vCPUs (Intel Xeon), summing to 10 min.", "BoltzTraP2, band interpolation and Boltzmann transport, 3 runs (18 atoms, 10 bands): from 4 s (110 irreducible k-points) to 5 s (709 irreducible k-points) on 4 vCPUs, summing to 13 s.", "Together these used 2.7 vCPU-hours."]}}